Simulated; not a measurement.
{"formula": "CsHgRuCl6", "space_group": "P312", "property": "band gap", "method": {"name": "HSE06, without phonons or spin–orbit coupling", "program": "dft", "known_error": "In our one test on a magnet of a 4d or 5d metal HSE06's gap was about 2 eV wider than the measured one, and in 44 magnetic insulators of 3d metals it missed by 0.7 eV on average."}, "notes": ["Whether the gap is direct is judged in the zone of the magnetic cell, which is twice as large as the crystal's primitive cell and folds its bands.", "Spin–orbit coupling, which is left out, may change this gap.", "An atomic sphere holds only a third to three quarters of a 4d or 5d ion's spin.", "The remaining notes are on the crystal's structure and ground state.", "The magnetic orders were compared without spin–orbit coupling, which is strong on Ru, and can change which is lowest.", "r²SCAN+rVV10 can choose the wrong magnetic order, or give one to a crystal that really has none."], "caution": "The crystal's structure or ground state is in some doubt; see the notes after the results.", "values": {"band_gap_eV": 1.9, "gap_type": "direct", "least_direct_gap_eV": 1.9, "band_gap_with_spin_orbit_eV": null, "sizes_of_the_largest_moments_within_atomic_spheres_μB": {"Ru": 0.76}}, "structure": {"cell": {"a": 6.618, "c": 7.58}, "sites": [["Cs", "1a", 0, 0, 0], ["Hg", "1d", "1/3", "2/3", 0.5], ["Ru", "1f", "2/3", "1/3", 0.5], ["Cl", "6l", 0.3769, 0.0379, 0.3221]], "relaxed_in": "r²SCAN+rVV10", "starting_structure": "a calculated one from the Alexandria database"}, "ground_state": {"method": "r²SCAN+rVV10", "program": "dft", "energy_above_hull_meV_per_atom": 62, "band_gap_eV": 0.47, "band_gap_with_spin_orbit_eV": 0.36, "magnetic_order": "antiferromagnetic", "kind_of_order_is_decided_in_this_method": false}, "notes_on_the_results": {"notes": ["HSE06 with spin–orbit coupling isn't set up here for magnets. The change that the coupling makes in r²SCAN+rVV10 would leave a gap of 1.79 eV, but what it does to this partly filled shell there needn't hold in HSE06.", "The remaining notes are on the crystal's structure and ground state.", "The magnetic order is undecided, since the lowest states are too close to rank with confidence.", "The gap depends on the order: in r²SCAN+rVV10 and on the same k-points, another state, with a net moment of 1.0 μB per formula unit, has a gap that is 0.34 eV narrower."]}, "run_times": {"this_property": ["HSE06 single point with band energies (18 atoms, 12 k-points, bands at 3 k-points, spin-polarised): 89 s on 16 vCPUs (Intel Xeon)."]}}